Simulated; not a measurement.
{"formula": "YScC", "space_group": "C2/m", "property": "magnetic ground state among collinear orders", "method": {"name": "r²SCAN+rVV10", "program": "dft", "known_error": "On metals with no moment on V to Ni or in an f shell in our tests, it told rightly whether a magnet has a net moment or is an antiferromagnet in 4 of 7, gave moments to 7 of 18 that have no magnetic order, and made weak magnets' moments several times too large. Its competing phases and elements may have used any of our builds. Put on one zero, their energies agreed within 0.13 meV per atom in nine of ten, but about one magnetic run in fifty ended in another state."}, "notes": ["The moments are spins alone, and a site's is that within a sphere whose radius is about 0.4 of its atom's shortest bond."], "caution": "Some of these results are doubtful; see the notes after them.", "structure": {"cell": {"a": 11.889, "b": 3.486, "c": 5.985, "beta": 101.7}, "sites": [["Y", "4i", 0.1319, 0, 0.366], ["Sc", "4i", 0.352, 0, 0.1229], ["C", "4i", 0.2466, 0, 0.76]], "relaxed_in": "r²SCAN+rVV10", "starting_structure": "a calculated one from the Alexandria database"}, "values": {"magnetic_order": "ferromagnetic", "kind_of_order_is_decided_in_this_method": false, "net_moment_μB_per_formula_unit": 0.29, "magnetisation_T": 0.056, "site_moments_μB": {"Sc": 0.04}, "spin_polarisation_at_fermi_level_percent": -8, "list_of_orders": [{"order": "parallel spins", "energy_meV_per_magnetic_atom": 0}, {"order": "no moments", "energy_meV_per_magnetic_atom": 11.6}]}, "ground_state": {"method": "r²SCAN+rVV10", "program": "dft", "energy_above_hull_meV_per_atom": 12}, "notes_on_the_results": {"notes": ["By their coarse meshes of k-points, the list's energies can be several meV off.", "The polarisation is averaged over about 0.1 eV, and is negative since it favours the minority spin.", "The magnetic order is undecided, since no order with opposed spins was tried. The values are for parallel spins. DFT often gives a metal weak moments that the real one lacks, so this one's may not be real.", "This is the lowest state found from two collinear starts. The list's distances and energies, per Y or Sc atom, are from rougher runs with fewer k-points, on the structure relaxed from parallel spins. With the two compared states relaxed and with the full k-points, the best other state lies 11.1 meV per Y or Sc atom higher. Most of the moment lies outside the spheres of the atoms that count as magnetic, so these energies aren't couplings between those atoms' spins."]}}